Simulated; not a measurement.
{"formula": "SrAu3Sb2", "space_group": "P-1", "property": "relaxed structure and formation energy", "method": {"name": "r²SCAN+rVV10", "program": "dft"}, "notes": ["A learned potential took the relaxation's first steps, and DFT finished it. No distortion of lower symmetry was looked for, except any that an order of spins or orbitals brings, so the crystal may be unstable against one.", "The values with spin–orbit coupling rest on a further run, with no atom moved. All the others leave it out.", "The hull is built from a list of measured and predicted phases of these elements, in the same method. Most of those were relaxed by a learned potential and then loosely by DFT, which in a few left the potential's cell as it was.", "In our tests the cohesive energies of 22 transition metals missed by 0.4 eV per atom on average, and a compound carries its elements' errors in proportion.", "The states at the Fermi level are averaged over about 0.1 eV.", "A label such as Au1 counts that element's sites, in the structure's order.", "The formation energy is relative to fcc Sr (ferromagnetic in r²SCAN+rVV10, unlike the real metal; the moments lower that metal by about 8 meV per Sr atom), fcc Au and rhombohedral Sb.", "Our list of phases has no other structure of this formula, so none was compared."], "caution": "Some of these results are doubtful; see the notes after them.", "structure": {"cell": {"a": 4.884, "b": 7.717, "c": 8.737, "alpha": 112.84, "beta": 104.41, "gamma": 93.79}, "sites": [["Sr", "2i", 0.1407, 0.1031, 0.3068], ["Au", "2i", 0.177, 0.3908, 0.0753], ["Au", "2i", 0.324, 0.5817, 0.6303], ["Au", "2i", 0.3353, 0.2659, 0.7551], ["Sb", "2i", 0.205, 0.6971, 0.3754], ["Sb", "2i", 0.3728, 0.809, 0.9759]], "relaxed_in": "r²SCAN+rVV10", "before_relaxation": {"source": "a calculated one from the Alexandria database", "space_group": "P-1", "cell": {"a": 5.127, "b": 7.746, "c": 8.769, "alpha": 113.46, "beta": 101.98, "gamma": 93.72}, "sites": [["Sr", "2i", 0.1547, 0.1159, 0.304], ["Au", "2i", 0.0855, 0.3339, 0.03], ["Au", "2i", 0.2927, 0.5928, 0.6166], ["Au", "2i", 0.2973, 0.2347, 0.7181], ["Sb", "2i", 0.212, 0.668, 0.3353], ["Sb", "2i", 0.4279, 0.8004, 0.9703]]}}, "values": {"formation_energy_eV_per_atom": -0.457, "energy_above_hull_meV_per_atom": 58, "cohesive_energy_eV_per_atom": 3.62, "band_gap_eV": 0.0, "states_at_fermi_level_per_eV_per_atom": 0.16, "unenhanced_sommerfeld_coefficient_mJ_per_K2_per_mol_of_atoms": 0.38, "density_g_per_cm3": 10.6, "volume_Å3_per_atom": 24.08, "magnetic_order": "none", "formation_energy_with_spin_orbit_eV_per_atom": -0.452, "band_gap_with_spin_orbit_eV": 0.0, "states_at_fermi_level_with_spin_orbit_per_eV_per_atom": 0.17, "dimensions_of_bonding": 3, "is_polar": false, "nearest_neighbours_Å": {"Au–Sb": 2.66, "Sr–Au": 3.23}, "neighbours": {"Sr": "8 Au at 3.23 to 3.92 Å and 5 Sb at 3.36 to 3.51 Å [2 more Sb at 4.00 to 4.03 Å]", "Au1": "3 Sb (1 at 2.73, 1 at 2.80 and 1 at 2.85 Å), 4 Au at 2.90 to 3.04 Å and 2 Sr at 3.56 and 3.85 Å [2 more Sb at 3.68 to 3.78 Å]", "Au2": "4 Sb (2 at 2.66 to 2.78 and 2 at 3.23 to 3.25 Å), 4 Au at 3.00 to 3.23 Å and 3 Sr (1 at 3.23, 1 at 3.42 and 1 at 3.55 Å)", "Au3": "3 Sb (1 at 2.68, 1 at 2.72 and 1 at 2.80 Å), 3 Au (1 at 2.90, 1 at 3.03 and 1 at 3.04 Å) and 3 Sr (1 at 3.33, 1 at 3.46 and 1 at 3.92 Å) [1 more Sb at 3.84 Å]", "Sb1": "6 Au (4 at 2.66 to 2.80 and 2 at 3.23 to 3.25 Å) and 3 Sr (1 at 3.43, 1 at 3.45 and 1 at 3.51 Å)", "Sb2": "4 Au at 2.72 to 2.85 Å, 1 Sb at 2.95 Å and 2 Sr at 3.36 and 3.42 Å [2 more Sr at 4.00 to 4.03 Å]"}, "lowest_mixture_of_other_formulas": [{"formula": "SrAuSb", "space_group": "P6_3/mmc", "share_of_atoms": 0.5, "formation_energy_eV_per_atom": -1.002}, {"formula": "AuSb2", "space_group": "Pa-3", "share_of_atoms": 0.25, "formation_energy_eV_per_atom": -0.055, "structure_is_from": "the Materials Project"}, {"formula": "Au", "share_of_atoms": 0.25}], "energy_above_that_mixture_meV_per_atom": 58}, "notes_on_the_results": {"notes": ["The crystal's relaxation moved far from the starting structure.", "No lower state came from starting with parallel spins.", "It has no gap, as the valence and conduction bands overlap, by at least 0.53 eV.", "With spin–orbit coupling it has no gap, as the valence and conduction bands overlap by at least 0.44 eV. Without it there is none, as they overlap by at least 0.53 eV. The two overlaps come from different k-points, so a change in them needn't all be the coupling's."], "on_the_method": {"known_error": "On compounds with a large volume per atom in our tests, it missed measured formation enthalpies by 0.06 eV per atom and volumes by 1.7% on average. Its competing phases and elements may have used any of our builds. Put on one zero, their energies agreed within 0.13 meV per atom in nine of ten, but about one magnetic run in fifty ended in another state."}}, "run_times": {"relaxation_and_ground_state": ["The learned potential PET-MAD, first guess at the structure, which DFT may not use (12 atoms): 13 s on 4 vCPUs (Intel Xeon).", "r²SCAN+rVV10 single point, 5 runs (12 atoms): from 6 s (112 k-points, light settings) to 33 s (360 k-points) on 16 vCPUs, summing to 81 s.", "r²SCAN+rVV10 relaxation, 2 runs (12 atoms, 144 k-points): 16 s (2 steps) and 47 s (13 steps) on 16 vCPUs (AMD EPYC).", "r²SCAN+rVV10 single point with band energies, 3 runs (12 atoms, 200 k-points): from 17 s (bands at 60 k-points) to 27 s (bands at 469 k-points) on 16 vCPUs (AMD EPYC), summing to 66 s.", "r²SCAN+rVV10 single point with density of states (12 atoms, 72 k-points, 576-point k-mesh for the density of states): 15 s on 16 vCPUs (AMD EPYC).", "r²SCAN+rVV10+SOC single point with density of states (12 atoms, 72 k-points, 576-point k-mesh for the density of states): 1.7 min on 16 vCPUs (AMD EPYC).", "r²SCAN+rVV10+SOC single point with band energies (12 atoms, 72 k-points, bands at 15 k-points): 36 s on 16 vCPUs (AMD EPYC).", "Together these used 98 vCPU-minutes."]}}